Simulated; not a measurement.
{"formula": "LiTa3O8", "space_group": "C2/c", "property": "point defect", "of": {"defect": "Ce on Li's site"}, "method": {"name": "HSE06 supercell at one k-point, with the atoms held where r²SCAN left them after a search in PBEsol, and corrected for its size", "program": "VASP 6.6.1, with our DFT code for the band gap and the permittivities, and pydefect 0.10.1 for the correction", "known_error": "Levels of a 4f shell weren't checked against measurement, but in r²SCAN Eu's lay 1.1 and 2.9 eV nearer the valence band, in two crystals, than an empirical model of spectra puts them."}, "notes": ["Charges from +3 to +1 were calculated, in a supercell of 96 atoms whose images lie 10.1 Å apart. There, at one mean-value k-point, away from Γ, VASP relaxed eleven defect structures with PBEsol, and then, with r²SCAN, the best at each charge that the defect held. A relaxation stops, often at its first step in the second functional, once it is predicted to gain under 4 meV more in the first or 8 meV in the second, and that gain is counted. One that runs out of steps may have up to 50 meV left. The size correction (after Kumagai and Oba) uses a static permittivity of 24 to 30 by axis.", "The remaining notes are on the crystal's structure and ground state.", "In a wide-gap oxide of Ti, V, Nb, Ta, Mo or W, the gap in r²SCAN is typically 0 to 15% below the measured edge of absorption, by our tests."], "caution": "Some of these results are doubtful; see the notes after them.", "structure": {"cell": {"a": 9.429, "b": 11.566, "c": 5.045, "beta": 90.94}, "sites": [["Li", "4e", 0, 0.1572, 0.25], ["Ta", "4e", 0, 0.6692, 0.25], ["Ta", "8f", 0.2406, 0.0868, 0.7463], ["O", "8f", 0.1166, 0.3219, 0.0754], ["O", "8f", 0.1167, 0.1969, 0.6048], ["O", "8f", 0.1325, 0.4365, 0.5817], ["O", "8f", 0.1461, 0.0491, 0.064]], "relaxed_in": "r²SCAN", "starting_structure": "a measured one from the Crystallography Open Database"}, "values": {"stable_charges": null, "transition_levels": null}, "ground_state": {"method": "r²SCAN", "program": "our DFT code", "energy_above_hull_meV_per_atom": 0, "magnetic_order": "none"}, "notes_on_the_results": {"notes": ["VASP then ran HSE06 on three of the defect's structures and on the perfect cell, with the atoms held. Those are the states that were stable in r²SCAN or might become so, with any other spin that lay lowest in PBEsol but that neither of the two could hold, and the hybrid hasn't tested any other charge. The valence-band top is the perfect cell's highest level, moved by r²SCAN's step from its k-point to the true top, and the gap of 4.9 eV is HSE06's by our DFT code. These values leave out spin–orbit coupling, which narrows the ground state's gap by 0.03 eV.", "Its levels in HSE06 aren't settled, since not every run finished soundly.", "Counting from the valence-band top, the study from r²SCAN's energies, in the same gap, has (+3/+2) at 2.99 eV; (+2/+1) at 4.62 eV; (+1/0) not settled.", "These further numbers aren't settled. By HSE06's own states, at +3 and +2, (+3/+2) lies 2.37 eV below the conduction-band bottom.", "The remaining notes are on the crystal's structure and ground state.", "The crystal's relaxation moved far from the starting structure."]}, "run_times": {"this_property": ["Our DFT code, r²SCAN single point (24 atoms, 36 k-points): 11 s on 4 vCPUs (AMD EPYC).", "Our DFT code, HSE06 single point with band energies (24 atoms, 24 k-points, bands at 3 k-points): 90 s on 16 vCPUs (AMD EPYC).", "Our DFT code, r²SCAN single point with band energies (24 atoms, 90 k-points, bands at 4 k-points): 9 s on 16 vCPUs (AMD EPYC).", "Our DFT code, r²SCAN DFPT Γ-point phonons, permittivity and Born charges with their ground state (24 atoms, 36 k-points, further k-points of its own for the field's response): 46 s on 16 vCPUs (AMD EPYC).", "pydefect, finite-size charge corrections, 16 runs: 1 to 4 s each on 4 vCPUs, summing to 35 s.", "Its runs, timed or not, include those on the perfect crystal, and the semilocal search for the defect's structures."]}}